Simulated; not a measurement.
{"formula": "Na2PbUF8", "space_group": "Pmmm", "property": "band gap", "method": {"name": "HSE06, without phonons or spin–orbit coupling", "program": "dft", "known_error": "We have no test on such magnets, and in our tests on four magnetic dioxides of actinides HSE06 missed the measured gap by 0.3 eV on average."}, "notes": ["Whether the gap is direct is judged in the zone of the magnetic cell, which is twice as large as the crystal's primitive cell and folds its bands.", "Spin–orbit coupling, which is left out, may narrow this gap.", "In our tests on 186 insulators with lead, it took 0.3 eV off the gap in the median, and up to 1.4.", "The remaining notes are on the crystal's structure and ground state.", "The ground state's moments on uranium are the spins alone, without the orbital moments that spin–orbit coupling brings. The real moments on uranium, and their order, may be quite different, or they may vanish.", "r²SCAN+U can choose the wrong magnetic order, or give one to a crystal that really has none."], "structure": {"cell": {"a": 4.012, "b": 5.616, "c": 7.987}, "sites": [["Na", "2q", 0, 0, 0.232], ["Pb", "1f", 0.5, 0.5, 0], ["U", "1h", 0.5, 0.5, 0.5], ["F", "2m", 0, 0.2448, 0], ["F", "2n", 0, 0.2764, 0.5], ["F", "4v", 0.5, 0.2555, 0.2811]], "relaxed_in": "r²SCAN+U (U = 1 eV on uranium)", "starting_structure": "a calculated one from the Alexandria database"}, "values": {"band_gap_eV": 3.6, "gap_type": "direct", "least_direct_gap_eV": 3.6, "band_gap_with_spin_orbit_eV": null, "sizes_of_the_largest_moments_within_atomic_spheres_μB": {"U": 1.69}}, "ground_state": {"method": "r²SCAN+U", "program": "dft", "energy_above_hull_meV_per_atom": 35, "band_gap_eV": 2.05, "band_gap_with_spin_orbit_eV": 1.8, "magnetic_order": "antiferromagnetic"}, "notes_on_the_results": {"notes": ["HSE06 with spin–orbit coupling isn't set up here for magnets. The change that the coupling makes in r²SCAN+U would leave a gap of 3.34 eV, but what it does to this partly filled shell there needn't hold in HSE06."]}, "run_times": {"this_property": ["HSE06 single point with band energies, 2 runs (24 atoms, 32 k-points, bands at 2 k-points, spin-polarised): 5.2 to 8.4 min each on 16 vCPUs (Intel Xeon).", "PBEsol+U single point, 3 runs (24 atoms, 9 k-points, spin-polarised): 19 to 84 s each on 4 vCPUs (Intel Xeon), summing to 2.1 min.", "PBEsol+U search for the lowest filling of the orbitals (24 atoms, 9 k-points, spin-polarised, light settings): 6.4 min on 4 vCPUs (Intel Xeon).", "Together these used 4.2 vCPU-hours."]}}